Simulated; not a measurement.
{"formula": "Rb2Na3ReO6", "space_group": "C2/m", "property": "effective masses", "method": {"name": "r²SCAN without spin–orbit coupling or phonons, as the bare bands' conductivity masses, averaged over each edge's carriers at 300 K", "program": "The DFT code and BoltzTraP2 26.3.1", "known_error": "We have no test on bands as narrow as its holes', whose masses depend strongly on the functional, and whose real carriers often hop as small polarons, while in our tests the electrons' masses of 12 semiconductors were 8% off HSE06's."}, "notes": ["A carrier's mass is the harmonic mean over directions.", "The distance to the next band is the least at one k-point, among the states within 0.1 eV of the edge.", "Spin–orbit coupling on its heavy atoms can change the masses markedly.", "Coordinates of k are in the reciprocal axes of the conventional cell.", "The remaining notes are on the crystal's structure and ground state.", "The gap in r²SCAN is typically 20 to 30% too narrow, by our tests."], "values": {"electron_mass_mₑ": 2.0, "electron_masses_by_direction_mₑ": {"at 6° from [101]": 1.1, "along b": 2.5, "along [10−1]": 4.3}, "electron_density_of_states_mass_mₑ": 3.5, "effective_density_of_conduction_states_at_300_K_per_cm3": 1.7e+20, "conduction_bottom_at": "zone-boundary point k = (0, 1, 0)", "distance_to_the_next_conduction_band_eV": 0.29, "hole_mass_mₑ": 9.7, "hole_masses_by_direction_mₑ": {"at 5° from [10−1]": 5.2, "at 2° from [101]": 12, "along b": 32}, "hole_density_of_states_mass_mₑ": 16, "effective_density_of_valence_states_at_300_K_per_cm3": 1.6e+21, "valence_top_at": "zone-boundary point k = (0.5, 0.5, −0.5)", "distance_to_the_next_valence_band_eV": 0.01}, "structure": {"cell": {"a": 5.78, "b": 10.392, "c": 6.466, "beta": 115.15}, "sites": [["Rb", "4g", 0, 0.3251, 0], ["Na", "2a", 0, 0, 0], ["Na", "4h", 0, 0.1659, 0.5], ["Re", "2d", 0, 0.5, 0.5], ["O", "4i", 0.3033, 0, 0.6673], ["O", "8j", 0.2179, 0.371, 0.6952]], "relaxed_in": "r²SCAN", "starting_structure": "a calculated one from the Open Quantum Materials Database"}, "ground_state": {"method": "r²SCAN", "program": "dft", "energy_above_hull_meV_per_atom": 43, "magnetic_order": "none"}, "run_times": {"this_property": ["r²SCAN single point with band energies, 4 runs (12 atoms, 4×4×4 k-mesh): from 4 s (bands at 286 k-points) to 14 s (bands at 100 k-points) on 16 vCPUs, summing to 33 s.", "r²SCAN single point with band energies, 2 runs (12 atoms, 4×4×4 k-mesh): 12 s (bands at 1 k-point) and 20 s (bands at 59 k-points) on 4 vCPUs (Intel Xeon).", "BoltzTraP2, band interpolation and Boltzmann transport (12 atoms, 7 bands, 413 irreducible k-points): 8 s on 4 vCPUs (AMD EPYC).", "Together these used 11 vCPU-minutes."]}}